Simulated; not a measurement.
{"formula": "SrO2", "space_group": "C2/c", "property": "point defect", "of": {"defect": "Cl on O's site"}, "method": {"name": "HSE06 supercell at one k-point, with the atoms held where r²SCAN left them after a search in PBEsol, and corrected for its size", "program": "VASP 6.6.1, with our DFT code for the band gap and the permittivities, and pydefect 0.10.1 for the correction"}, "notes": ["Charges from +1 to −1 were calculated, in a supercell of 54 atoms whose images lie 9.8 Å apart. There, at one mean-value k-point, away from Γ, VASP relaxed eleven defect structures with PBEsol, and then, with r²SCAN, the best at each charge that the defect held. A relaxation stops, often at its first step in the second functional, once it is predicted to gain under 4 meV more in the first or 8 meV in the second, and that gain is counted. One that runs out of steps may have up to 50 meV left. The size correction (after Kumagai and Oba) uses a static permittivity of 8.0 to 10.1 by axis.", "Only the nearest neighbours are listed, so longer bonds may be left out.", "The remaining notes are on the crystal's structure and ground state.", "The gap in r²SCAN is typically 20 to 30% too narrow, by our tests."], "caution": "Some of these results are doubtful; see the notes after them.", "structure": {"cell": {"a": 7.45, "b": 3.738, "c": 7.242, "beta": 119.56}, "sites": [["Sr", "4e", 0, 0.1773, 0.25], ["O", "8f", 0.171, 0.3242, 0.0245]], "relaxed_in": "r²SCAN", "starting_structure": "a calculated one from the Open Quantum Materials Database"}, "values": {"host_band_gap_eV": 5.18, "stable_charges": [1, 0, -1], "transition_levels": [{"charges": "+1/0", "above_valence_band_eV": 1.89, "below_conduction_band_eV": 3.28}, {"charges": "0/-1", "above_valence_band_eV": 2.04, "below_conduction_band_eV": 3.14}]}, "ground_state": {"method": "r²SCAN", "program": "our DFT code", "energy_above_hull_meV_per_atom": 0, "magnetic_order": "none"}, "notes_on_the_results": {"notes": ["VASP then ran HSE06 on three of the defect's structures and on the perfect cell, with the atoms held. Those are the states that were stable in r²SCAN or might become so, and the hybrid hasn't tested any other charge. The valence-band top is the perfect cell's highest level, moved by r²SCAN's step from its k-point to the true top, and the gap of 5.2 eV is HSE06's by our DFT code.", "As the Fermi level rises through the gap, the defect's charge goes from +1 to 0, then −1. (+1/0) lies 1.89 eV above the valence-band top and 3.28 eV below the conduction-band bottom. (0/−1) lies 2.04 eV above the valence-band top and 3.14 eV below the conduction-band bottom.", "Counting from the valence-band top, the study from r²SCAN's energies, in the same gap, has (+1/0) at 1.65 eV; (0/−1) at 2.14 eV.", "At a charge of +1, it has 5 Sr at 2.83 to 3.01 Å and 4 O at 2.91 to 3.42 Å, where O had 4 O at 1.49 to 3.43 Å and 4 Sr at 2.54 to 2.58 Å, and lies 0.4 Å off the site, and one O atom has moved 1.9 Å away from the defect's site. At a charge of 0, with one unpaired electron and 89% of the atoms' spin on two O, it has 5 Sr at 2.77 to 3.06 Å and 4 O at 2.81 to 3.38 Å, where O had 4 O at 1.49 to 3.43 Å and 5 Sr at 2.54 to 3.25 Å, and lies 0.3 Å off the site, and one O atom has moved 1.5 Å away from the defect's site. At a charge of −1, it has 5 Sr at 2.70 to 3.05 Å and 3 O at 2.75 to 3.27 Å, where O had 3 O at 1.49 to 3.43 Å and 4 Sr at 2.54 to 2.58 Å, and lies 0.3 Å off the site, and one O atom has moved 1.4 Å away from the defect's site.", "At a charge of +1, HSE06 leaves a force of 1.3 eV/Å, net of any in the perfect cell, on an atom, so that state might gain up to some tenths of an eV by relaxing.", "Not every starting structure settled in the search for a distortion that traps a hole at a charge of −1, so a lower state at a charge of 0 may have been missed.", "The charge 0 is stable by only 0.08 eV, which is within this method's error, so it may not be stable at all. HSE06 often makes so wide a gap too narrow, by a few tenths of an eV or, in the widest, by over 2 eV, so levels may lie further from one edge or both than is given, and one just inside the true gap may be missed."], "on_the_method": {"known_error": "Twenty donors' levels were 0.13 eV from measured ones on average, but the eight deeper than 0.1 eV were 0.3 off and the worst 1.2."}}, "run_times": {"this_property": ["Our DFT code, r²SCAN single point (6 atoms, 108 k-points): 5 s on 4 vCPUs (AMD EPYC).", "Our DFT code, HSE06 single point with band energies (6 atoms, 60 k-points, bands at 3 k-points): 16 s on 16 vCPUs (AMD EPYC).", "Our DFT code, r²SCAN single point with band energies (6 atoms, 240 k-points, bands at 4 k-points): 7 s on 4 vCPUs (AMD EPYC).", "Our DFT code, r²SCAN DFPT Γ-point phonons, permittivity and Born charges with their ground state (6 atoms, 108 k-points, further k-points of its own for the field's response): 12 s on 16 vCPUs (AMD EPYC).", "pydefect, finite-size charge corrections, 24 runs: 2 to 4 s each on 4 vCPUs (AMD EPYC), summing to 58 s.", "Its runs, timed or not, include those on the perfect crystal, and the semilocal search for the defect's structures."]}}